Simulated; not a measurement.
{"formula": "LaAsO3", "space_group": "P2_1/m", "property": "refractive index and optical absorption", "method": {"name": "r²SCAN by independent particles, moved to HSE06's gap, without excitons, local fields, phonons or spin–orbit coupling", "program": "dft", "known_error": "In our tests on 54 crystals with direct gaps over 1.2 eV, it missed the refractive index measured below the gap by 3% on average, while Abbe numbers were about a quarter too high, and absorption near the edge was often only half the measured."}, "notes": ["r²SCAN misplaces the f levels of La, so the transitions from or to them are unreliable.", "The onsets share the error of HSE06's gap. In our tests on 150 semiconductors to which it gave 1 to 4 eV, HSE06 missed the measured gap by 0.3 eV on average, and was up to about 1 eV too narrow in ionic ones.", "Coordinates of k are in the reciprocal axes of the conventional cell.", "The remaining notes are on the crystal's structure and ground state.", "The gap in r²SCAN is typically 20 to 30% too narrow, by our tests."], "structure": {"cell": {"a": 4.443, "b": 5.321, "c": 6.231, "beta": 105.59}, "sites": [["La", "2e", 0.1629, 0.25, 0.2966], ["As", "2e", 0.4224, 0.25, 0.8533], ["O", "2e", 0.8272, 0.25, 0.8799], ["O", "4f", 0.3072, 0.0031, 0.6581]], "relaxed_in": "r²SCAN", "starting_structure": "a calculated one from the Materials Project"}, "values": {"refractive_index_at_long_wavelengths": 2.09, "electronic_permittivity": 4.38, "refractive_index_at_589_nm": 2.15, "refractive_index_at_589_nm_by_polarisation": {"at 9° from c": 2.12, "along b": 2.15, "nearly perpendicular to the bc plane": 2.17}, "birefringence_at_long_wavelengths": 0.049, "birefringence_at_589_nm": 0.054, "abbe_number": 29, "onset_of_direct_absorption_at_1_per_μm_eV": 4.13, "onset_above_band_gap_eV": 0.15, "onset_of_direct_absorption_at_10_per_μm_eV": 4.96, "direct_absorption_at_589_nm_per_μm": 0, "efficiency_of_an_ideal_solar_cell_0.5_μm_thick_by_direct_absorption_percent": 0.0}, "ground_state": {"method": "r²SCAN", "program": "dft", "energy_above_hull_meV_per_atom": 0, "magnetic_order": "none"}, "notes_on_the_results": {"notes": ["Every transition is moved up by 0.79 eV, which makes the least direct gap 3.98 eV, as in HSE06. That is also its band gap.", "The transition across r²SCAN's least direct gap, at a point near k = (0.5, 0.21, −0.5), is weak: its Kane energy 2|p|²/m is 0.25 eV, as a mean over polarisations. The first transition at that point whose mean Kane energy is 1 eV or more lies 2.27 eV higher.", "Some polarisation reaches 1 per μm at 4.00 eV, and at 4.88 eV all of them do, a spread of 0.89 eV.", "Up to 11 eV, the mean ε₂, smoothed, has peaks of 5.8 at 7.0 eV and 5.9 at 9.4 eV."]}, "run_times": {"this_property": ["HSE06 single point with band energies (10 atoms, 36 k-points, bands at 3 k-points): 21 s on 16 vCPUs (AMD EPYC).", "r²SCAN single point with independent-particle optics, 2 runs (10 atoms, 120 k-points): 13 s (1 k-point for the optics, 41 empty bands) and 3.9 min (55 empty bands) on 4 vCPUs.", "Together these used 22 vCPU-minutes."]}}